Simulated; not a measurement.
{"formula": "Pb(N3)Br", "space_group": "Pnma", "property": "electric field gradients and quadrupole couplings", "method": {"name": "r²SCAN", "program": "dft", "known_error": "In our tests on 74 crystals, 83 quadrupole couplings of various elements lay typically 10% from the measured ones, and within 25% four times in five, though small ones can be far off."}, "notes": ["The gradients are for atoms at rest. Vzz is the tensor's principal value of largest size. A coupling is the size of eQVzz/h, for the isotope's tabulated quadrupole moment Q (Stone, IAEA, INDC(NDS)-0833, 2021). A site's number counts its element's sites in the structure's order.", "Spin–orbit coupling is left out, which can move the gradients at and beside Pb. In our tests it moved some heavy elements' by next to nothing, and Bi's in Bi₂Se₃ by over half.", "We haven't compared a gradient at Pb with measurement, so the known error doesn't cover it.", "The remaining notes are on the crystal's structure and ground state.", "r²SCAN makes azides too stable beside N₂. So an azide can seem stable though the real one would release energy by giving off N₂.", "Without spin–orbit coupling, the gap in r²SCAN of a halide of Tl or Pb is typically about 10% too narrow.", "With spin–orbit coupling a gap in r²SCAN is usually too narrow, so it needn't be nearer the real one than the gap without."], "values": {"sites": {"Pb": {"Vzz_1e21_V_per_m2": 7.27, "asymmetry": 0.7}, "N1": {"Vzz_1e21_V_per_m2": 5.2, "asymmetry": 0.14, "isotope": "14N", "quadrupole_coupling_size_MHz": 2.57, "highest_NQR_line_MHz": 2.02}, "N2": {"Vzz_1e21_V_per_m2": -0.82, "asymmetry": 0.38, "isotope": "14N", "quadrupole_coupling_size_MHz": 0.404, "highest_NQR_line_MHz": 0.341}, "N3": {"Vzz_1e21_V_per_m2": 2.08, "asymmetry": 0.14, "isotope": "14N", "quadrupole_coupling_size_MHz": 1.03, "highest_NQR_line_MHz": 0.807}, "Br": {"Vzz_1e21_V_per_m2": -10.3, "asymmetry": 0.08, "Vzz_axis": "at 86° to its shortest bond (to Pb)", "isotope": "79Br", "quadrupole_coupling_size_MHz": 76.5, "highest_NQR_line_MHz": 38.3}}}, "structure": {"cell": {"a": 7.947, "b": 4.262, "c": 11.264}, "sites": [["Pb", "4c", 0.2279, 0.25, 0.0686], ["N", "4c", 0.0019, 0.25, 0.8954], ["N", "4c", 0.0698, 0.25, 0.8009], ["N", "4c", 0.138, 0.25, 0.7104], ["Br", "4c", 0.1485, 0.25, 0.4018]], "relaxed_in": "r²SCAN", "starting_structure": "a calculated one from the Open Quantum Materials Database"}, "ground_state": {"method": "r²SCAN", "program": "dft", "energy_above_hull_meV_per_atom": 303, "magnetic_order": "none"}, "notes_on_the_results": {"notes": ["Among the atoms of Br, Vzz lies along 2 different directions.", "By Löwdin's projections, Br's p orbital along the axis of Vzz holds 1.88 electrons, and the two across it 1.77 each on average. These counts move charge from anions to cations, so they compare only between sites with like neighbours, and to about 0.03 electron. In our tests an imbalance of under 0.2 electron followed the gradient poorly."]}, "run_times": {"this_property": ["r²SCAN single point with electric field gradients (20 atoms, 120 k-points): 20 s on 4 vCPUs (AMD EPYC).", "r²SCAN single point (20 atoms, 120 k-points): 28 s on 4 vCPUs (AMD EPYC).", "Together these used 3.2 vCPU-minutes."]}}